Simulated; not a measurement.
{"subject": "A step of wet etching: the Si–O bond of Si(OH)₃–OB(OH)₃⁻, attacked in water by two HF, with 3 further water molecules", "context": "The cluster is a free molecule that stands for one site of borosilicate glass, with no lattice to hold it. The etchant is met in concentrated HF. Clusters and etchants are crossed systematically, so this needn't be a workable etch, and one step's rate isn't a film's etch rate.", "cluster_smiles": "O[B-](O)(O)[O:2][Si:1](O)(O)O", "etchant_smiles": "[FH:3].F", "numbered_atoms": "1 is the centre, 2 leaves it, and 3 or an atom like it attacks. Protons on N, O, S and halogens are free to move, so the names are of the starting forms.", "total_charge": -1, "method": {"search": "A learned potential (OrbMol-v2), with a correction for the solvent that we fitted to DFT, searched at random for the complexes, intermediates and saddles, with protons passing directly or by way of the other molecules. It kept only paths on which the named etchant breaks the named bond, though a water may bind the centre too, and which leave the cluster's other bonds whole. So an attack by another of the molecules, on another bond or on a capping group may be faster. Most of that search ran on a quicker network that we taught to copy the potential, which then refined the lowest. All structures are closed shells, so no path by way of radicals, or of the solid's own electrons and holes, was searched.", "structures_and_vibrations": "B3LYP-D4 in PySCF, in a C-PCM continuum of water with SMD's radii (but at least 2 Å for metals), then converged the lowest candidates, followed each saddle downhill to both its ends by relaxations in short steps, and gave the vibrations, by differences of its forces. Its basis is def2-SVP on H to F, and def2-TZVP on heavier atoms without the main groups' f functions, with diffuse functions on N, chalcogens and halogens. Every structure, vibration and energy here is from DFT or beyond. ", "energies": "Final energies are single points by PySCF, in the def2-TZVPD basis with density fitting, in SMD's continuum of water at 25 °C, with SMD18's radii for Br and I and at least 2 Å for each metal. Elements past Kr have def2's scalar-relativistic core potentials, and there is no other relativity, no spin–orbit coupling and no counterpoise correction. The second continuum is C-PCM, with 1.2 times the van der Waals radii (1.32 Å for H, and at least 2.4 Å for metals) and no surface tensions. The values in a vacuum are on the same structures. There most ions with two or more negative charges don't bind their last electrons, which only the basis holds in. CCSD(T) is a composite estimate of its basis limit in a vacuum, with ωB97M-V's solvation energy added: Hartree–Fock in quadruple zeta, MP2's correlation extrapolated from triple and quadruple zeta (both by PySCF), and Psi4's DLPNO-CCSD(T) less its local MP2 in triple zeta, with its normal cut-offs, but for a tight one on pairs and looser ones on triples. The bases are jun-cc-pV(n+d)Z for H, B to F and Al to Cl, cc-pwCVnZ for the d block, and aug-cc-pwCVnZ less its highest diffuse shell for the heavier p block, with core potentials from Cu on. The d block's outer cores and the heavier p block's d shells are correlated, and other cores are frozen. On 14 small reactions of ours, the local approximation was 0.014 eV (0.6% of their mean size) from canonical CCSD(T) on average, and at most 0.04 eV (3%), and bound every complex a little too weakly.", "charges_and_bond_orders": "Charges, Wiberg's bond orders (both in intrinsic atomic orbitals) and frontier levels are ωB97M-V's in SMD. Atoms are numbered by their lines in that point's own structure, and angles are in degrees.", "free_energies": "A free energy adds to each method's energy the zero-point and thermal terms of a rigid rotor and harmonic oscillator, with Grimme's free-rotor entropy for soft modes, at 1 mol/L. Each state is the lowest arrangement that was found for it, with no symmetry number or entropy of conformers, so values are for one bond. Changes of conformer and of hydrogen bonds, the moves of protons away from an intermediate's centre or within the reactants' and products' complexes, and a metal's uptake of water are all taken to be fast.", "barriers_and_rates": "The barrier is the largest rise in free energy along the path, from the separate reactants, their complex, or any intermediate that is reached before that rise's top. B3LYP-D4, with estimated thermal terms, judges which minima off the path are so reached. But where such a minimum seemed deep enough to raise the barrier, and its way in lay within about 30 kJ/mol of that top, ωB97M-V at 25 °C settles it for all methods. Every method's barrier is along the path that is lowest by ωB97M-V, which needn't be its own lowest. Rates are Eyring's, with no tunnelling or recrossing. The continuum is that of pure water at 25 °C at every temperature, which is a rough stand-in for a hot or concentrated bath, and its own entropy is counted in the energy. Bringing molecules together costs a gas's entropy here, so a barrier from the separate reactants probably grows too fast with temperature, by roughly 15 kJ/mol in 100 K, and these rates give no reliable activation energy."}, "known_errors": "These calculations missed their check against measurements, in every method. On 31 measured rates of molecules in water, ωB97M-V's barriers are 13 kJ/mol (17%) off on average, which is over a hundredfold in rate. It orders 49 of 53 clearly different pairs of molecules' rates rightly, but its differences are about as far off as the measured ones are large. Against 19 etch rates of Si, Ge and their compounds, each taken as one site's barrier, it's 27 kJ/mol (30%) off, and orders only 16 of 21 clear pairs rightly, so it doesn't predict selectivities. Its 22 activation energies are 30 kJ/mol (51%) too low on average. No molecule tested an oxidation, fluoride's attack on Si, or any bond of Si or Ge but Si–O, and nothing tested HfO₂, ZrO₂, a low-k film or any III–V compound but AlN. For Si–O bonds, ωB97M-V's barriers are 13 kJ/mol (19%) too high on average for four methylsiloxanes with H₃O⁺ and OH⁻, but 30 (30%) too low against six etch rates of silica. In our own tests, three new searches in place of the one, with an earlier and less thorough way of following them up, moved 102 barriers by 4 kJ/mol (6%) on average, 13 of them by over 10, and by at most 26. Converging and vibrating the structures again in a triple-zeta basis on every atom moved 21 smaller cases' barriers by 1.2 kJ/mol (1.4%) on average, and by at most 4. The forces leave out the grid's response. Adding it, on a finer grid, moved 34 structures' free energies by 0.3 kJ/mol on average (0.4% of a typical barrier), and by at most 3.", "separate_reactants": {"about": "The zero of every level is the cluster alone at 1 mol/L, and the etchant together with its waters at 1 mol/L, each in the continuum. That leaves out the coming together of HF and HF from a dilute bath, whose free energy is +4 kJ/mol by ωB97M-V at 1 mol/L, from three waters round each.", "cluster": {"centre": "Si6", "centre's_charge": 1.94, "centre's_neighbours": [{"atoms": "Si6–O5", "group": "O(B), which leaves", "length_ang": 1.614, "bond_order": 0.78, "charge": -0.95, "hydrogen_bonds_accepted": 0}, {"atoms": "Si6–O7", "group": "OH", "length_ang": 1.648, "bond_order": 0.73, "charge": -0.95, "hydrogen_bonds_accepted": 0, "angle_from_the_leaving_atom": 108}, {"atoms": "Si6–O8", "group": "OH", "length_ang": 1.643, "bond_order": 0.74, "charge": -0.92, "hydrogen_bonds_accepted": 0, "angle_from_the_leaving_atom": 112}, {"atoms": "Si6–O9", "group": "OH", "length_ang": 1.647, "bond_order": 0.72, "charge": -0.92, "hydrogen_bonds_accepted": 0, "angle_from_the_leaving_atom": 114}], "highest_filled_eV": -10.25, "lowest_empty_eV": 0.654}, "etchant_with_its_waters": {"molecules": "2 HF + 3 H₂O", "highest_filled_eV": -11.835}}, "mechanism": "associative: the centre takes a new group, and the bond breaks afterwards", "lowest_path_found": [{"point": "the reactants' complex", "molecules": "BSiH₇O₇ + HF₂⁻ + 3 H₂O", "free_energy_at_25_C_kJ_per_mol": {"ωB97M-V": -17.3, "PBE0-D3(BJ)": -16.5, "r²SCAN-D4": -24.9, "LC-ωPBE-D3(BJ)": -9.7, "ωB97M-V in C-PCM": -24.2}, "energy_without_thermal_terms_by_ωB97M-V_kJ_per_mol": -89.6, "centre": "Si6", "centre's_charge": 1.93, "centre's_neighbours": [{"atoms": "Si6–O5", "group": "O(B), which leaves", "length_ang": 1.631, "bond_order": 0.71, "charge": -0.89, "hydrogen_bonds_accepted": 1}, {"atoms": "Si6–O7", "group": "OH", "length_ang": 1.637, "bond_order": 0.75, "charge": -0.94, "hydrogen_bonds_accepted": 0, "angle_from_the_leaving_atom": 111}, {"atoms": "Si6–O8", "group": "OH", "length_ang": 1.642, "bond_order": 0.74, "charge": -0.92, "hydrogen_bonds_accepted": 0, "angle_from_the_leaving_atom": 113}, {"atoms": "Si6–O9", "group": "OH", "length_ang": 1.631, "bond_order": 0.77, "charge": -0.94, "hydrogen_bonds_accepted": 0, "angle_from_the_leaving_atom": 109}]}, {"point": "saddle 1", "what": "Between the two ends of its descents, Si6–F11 forms.", "unstable_mode_per_cm": "169i", "that_mode_mostly_changes": ["Si6–F11"], "free_energy_at_25_C_kJ_per_mol": {"ωB97M-V": 26.6, "PBE0-D3(BJ)": 32.8, "r²SCAN-D4": 20.9, "LC-ωPBE-D3(BJ)": 34.6, "ωB97M-V in C-PCM": 18.9}, "energy_without_thermal_terms_by_ωB97M-V_kJ_per_mol": -52.3, "centre": "Si6", "centre's_charge": 1.9, "centre's_neighbours": [{"atoms": "Si6–O5", "group": "O(B), which leaves", "length_ang": 1.624, "bond_order": 0.72, "charge": -0.9, "hydrogen_bonds_accepted": 0}, {"atoms": "Si6–O7", "group": "OH", "length_ang": 1.663, "bond_order": 0.72, "charge": -0.92, "hydrogen_bonds_accepted": 0, "angle_from_the_leaving_atom": 119}, {"atoms": "Si6–O8", "group": "OH", "length_ang": 1.664, "bond_order": 0.72, "charge": -0.92, "hydrogen_bonds_accepted": 0, "angle_from_the_leaving_atom": 120}, {"atoms": "Si6–O9", "group": "OH", "length_ang": 1.705, "bond_order": 0.61, "charge": -0.91, "hydrogen_bonds_accepted": 1, "angle_from_the_leaving_atom": 95}, {"atoms": "Si6–F11", "group": "F", "length_ang": 2.124, "bond_order": 0.25, "charge": -0.67, "hydrogen_bonds_accepted": 2, "angle_from_the_leaving_atom": 88}]}, {"point": "intermediate 1", "what": "an adduct", "molecules": "BSiH₇O₇F⁻ + HF + 3 H₂O", "free_energy_at_25_C_kJ_per_mol": {"ωB97M-V": 19.8, "PBE0-D3(BJ)": 26.5, "r²SCAN-D4": 14.8, "LC-ωPBE-D3(BJ)": 27.7, "ωB97M-V in C-PCM": 14.4}, "energy_without_thermal_terms_by_ωB97M-V_kJ_per_mol": -59.3, "centre": "Si6", "centre's_charge": 1.89, "centre's_neighbours": [{"atoms": "Si6–O5", "group": "O(B), which leaves", "length_ang": 1.643, "bond_order": 0.69, "charge": -0.9, "hydrogen_bonds_accepted": 0}, {"atoms": "Si6–O7", "group": "OH", "length_ang": 1.68, "bond_order": 0.7, "charge": -0.93, "hydrogen_bonds_accepted": 0, "angle_from_the_leaving_atom": 120}, {"atoms": "Si6–O8", "group": "OH", "length_ang": 1.681, "bond_order": 0.69, "charge": -0.93, "hydrogen_bonds_accepted": 0, "angle_from_the_leaving_atom": 120}, {"atoms": "Si6–O9", "group": "OH", "length_ang": 1.739, "bond_order": 0.57, "charge": -0.91, "hydrogen_bonds_accepted": 1, "angle_from_the_leaving_atom": 91}, {"atoms": "Si6–F11", "group": "F", "length_ang": 1.869, "bond_order": 0.38, "charge": -0.63, "hydrogen_bonds_accepted": 2, "angle_from_the_leaving_atom": 90}]}, {"point": "saddle 2", "what": "Between the two ends of its descents, H21 moves from F10 to O5.", "unstable_mode_per_cm": "519i", "that_mode_mostly_changes": ["O5–H21"], "free_energy_at_25_C_kJ_per_mol": {"ωB97M-V": 39.2, "PBE0-D3(BJ)": 51.7, "r²SCAN-D4": 42.2, "LC-ωPBE-D3(BJ)": 52.0, "ωB97M-V in C-PCM": 28.3}, "energy_without_thermal_terms_by_ωB97M-V_kJ_per_mol": -37.5, "centre": "Si6", "centre's_charge": 1.9, "centre's_neighbours": [{"atoms": "Si6–O5", "group": "O(B), which leaves", "length_ang": 1.702, "bond_order": 0.58, "charge": -0.91, "hydrogen_bonds_accepted": 1}, {"atoms": "Si6–O7", "group": "OH", "length_ang": 1.69, "bond_order": 0.67, "charge": -0.89, "hydrogen_bonds_accepted": 1, "angle_from_the_leaving_atom": 94}, {"atoms": "Si6–O8", "group": "OH", "length_ang": 1.687, "bond_order": 0.67, "charge": -0.9, "hydrogen_bonds_accepted": 1, "angle_from_the_leaving_atom": 88}, {"atoms": "Si6–O9", "group": "OH", "length_ang": 1.703, "bond_order": 0.64, "charge": -0.87, "hydrogen_bonds_accepted": 2, "angle_from_the_leaving_atom": 93}, {"atoms": "Si6–F11", "group": "F", "length_ang": 1.771, "bond_order": 0.46, "charge": -0.67, "hydrogen_bonds_accepted": 0, "angle_from_the_leaving_atom": 177}], "other_changing_bonds": [{"atoms": "O5–H21", "length_ang": 1.965, "bond_order": 0.05}, {"atoms": "F10–H21", "length_ang": 0.962, "bond_order": 0.66}]}, {"point": "intermediate 2", "what": "an adduct", "molecules": "BSiH₇O₇F⁻ + HF + 3 H₂O", "free_energy_at_25_C_kJ_per_mol": {"ωB97M-V": -3.2, "PBE0-D3(BJ)": 3.0, "r²SCAN-D4": -7.6, "LC-ωPBE-D3(BJ)": 4.4, "ωB97M-V in C-PCM": -18.0}, "energy_without_thermal_terms_by_ωB97M-V_kJ_per_mol": -79.6, "centre": "Si6", "centre's_charge": 1.92, "centre's_neighbours": [{"atoms": "Si6–O5", "group": "OH(B), which leaves", "length_ang": 1.906, "bond_order": 0.38, "charge": -0.73, "hydrogen_bonds_accepted": 0}, {"atoms": "Si6–O7", "group": "OH", "length_ang": 1.653, "bond_order": 0.74, "charge": -0.95, "hydrogen_bonds_accepted": 0, "angle_from_the_leaving_atom": 91}, {"atoms": "Si6–O8", "group": "OH", "length_ang": 1.687, "bond_order": 0.66, "charge": -0.89, "hydrogen_bonds_accepted": 1, "angle_from_the_leaving_atom": 84}, {"atoms": "Si6–O9", "group": "OH", "length_ang": 1.662, "bond_order": 0.73, "charge": -0.94, "hydrogen_bonds_accepted": 0, "angle_from_the_leaving_atom": 90}, {"atoms": "Si6–F10", "group": "F", "length_ang": 1.699, "bond_order": 0.51, "charge": -0.65, "hydrogen_bonds_accepted": 0, "angle_from_the_leaving_atom": 176}]}, {"point": "saddle 3", "what": "Between the two ends of its descents, Si6–O5 breaks.", "unstable_mode_per_cm": "143i", "that_mode_mostly_changes": ["O5–Si6"], "free_energy_at_25_C_kJ_per_mol": {"ωB97M-V": 7.8, "PBE0-D3(BJ)": 12.8, "r²SCAN-D4": 1.3, "LC-ωPBE-D3(BJ)": 17.0, "ωB97M-V in C-PCM": -2.3}, "energy_without_thermal_terms_by_ωB97M-V_kJ_per_mol": -78.1, "centre": "Si6", "centre's_charge": 1.95, "centre's_neighbours": [{"atoms": "Si6–O5", "group": "OH(B), which leaves", "length_ang": 2.276, "bond_order": 0.21, "charge": -0.75, "hydrogen_bonds_accepted": 0}, {"atoms": "Si6–O7", "group": "OH", "length_ang": 1.636, "bond_order": 0.75, "charge": -0.92, "hydrogen_bonds_accepted": 1, "angle_from_the_leaving_atom": 85}, {"atoms": "Si6–O8", "group": "OH", "length_ang": 1.658, "bond_order": 0.7, "charge": -0.89, "hydrogen_bonds_accepted": 1, "angle_from_the_leaving_atom": 81}, {"atoms": "Si6–O9", "group": "OH", "length_ang": 1.644, "bond_order": 0.75, "charge": -0.91, "hydrogen_bonds_accepted": 0, "angle_from_the_leaving_atom": 82}, {"atoms": "Si6–F10", "group": "F", "length_ang": 1.649, "bond_order": 0.56, "charge": -0.62, "hydrogen_bonds_accepted": 0, "angle_from_the_leaving_atom": 177}]}, {"point": "the products' complex", "molecules": "BH₅O₄ + SiH₃O₃F + F⁻ + 3 H₂O", "free_energy_at_25_C_kJ_per_mol": {"ωB97M-V": -19.7, "PBE0-D3(BJ)": -24.1, "r²SCAN-D4": -31.2, "LC-ωPBE-D3(BJ)": -14.9, "ωB97M-V in C-PCM": -30.3}, "energy_without_thermal_terms_by_ωB97M-V_kJ_per_mol": -94.6, "centre": "Si6", "centre's_charge": 1.98, "centre's_neighbours": [{"atoms": "Si6–O5", "group": "OH₂(B), which leaves", "length_ang": 3.954, "bond_order": 0, "charge": -0.64, "hydrogen_bonds_accepted": 0}, {"atoms": "Si6–O7", "group": "OH", "length_ang": 1.616, "bond_order": 0.8, "charge": -0.96, "hydrogen_bonds_accepted": 0}, {"atoms": "Si6–O8", "group": "OH", "length_ang": 1.617, "bond_order": 0.8, "charge": -0.95, "hydrogen_bonds_accepted": 0}, {"atoms": "Si6–O9", "group": "OH", "length_ang": 1.634, "bond_order": 0.74, "charge": -0.92, "hydrogen_bonds_accepted": 1}, {"atoms": "Si6–F10", "group": "F", "length_ang": 1.614, "bond_order": 0.61, "charge": -0.59, "hydrogen_bonds_accepted": 0}]}], "barrier": {"at_25_C_kJ_per_mol": {"ωB97M-V": 56.5, "PBE0-D3(BJ)": 68.2, "r²SCAN-D4": 67.1, "LC-ωPBE-D3(BJ)": 61.6, "ωB97M-V in C-PCM": 52.5}, "range_over_the_methods_kJ_per_mol": 15.7, "that_range_as_percent_of_ωB97M-V's_barrier": 28, "by_ωB97M-V_it_runs": "from the reactants' complex to saddle 2", "its_parts_by_ωB97M-V_kJ_per_mol": {"energy_in_a_vacuum": 76.4, "the_continuum": -24.3, "zero_point_energy": 2.9, "thermal_enthalpy": -0.6, "minus_T_times_entropy": 2.1}, "the_same_rise_by_the_structures'_B3LYP-D4_kJ_per_mol": 77.7}, "rates": [{"celsius": 25, "barrier_by_ωB97M-V_kJ_per_mol": 56.5, "log10_of_the_rate_per_second_with_1_mol_per_L_of_etchant_with_its_parts_together": {"ωB97M-V": 2.9, "PBE0-D3(BJ)": 0.8, "r²SCAN-D4": 1.0, "LC-ωPBE-D3(BJ)": 2.0, "ωB97M-V in C-PCM": 3.6}}, {"celsius": 80, "barrier_by_ωB97M-V_kJ_per_mol": 56.8, "log10_of_the_rate_per_second_with_1_mol_per_L_of_etchant_with_its_parts_together": {"ωB97M-V": 4.5, "PBE0-D3(BJ)": 2.7, "r²SCAN-D4": 2.9, "LC-ωPBE-D3(BJ)": 3.6, "ωB97M-V in C-PCM": 5.1}}], "another_path": {"mechanism": "associative: the centre takes a new group, and the bond breaks afterwards", "points": ["the reactants' complex", {"point": "saddle 4", "what": "Between the two ends of its descents, Si6–F11 forms and H22 moves from F11 to F10.", "unstable_mode_per_cm": "195i", "that_mode_mostly_changes": ["Si6–F11"], "free_energy_at_25_C_kJ_per_mol": {"ωB97M-V": 46.4, "PBE0-D3(BJ)": 53.3, "r²SCAN-D4": 43.5, "LC-ωPBE-D3(BJ)": 53.9, "ωB97M-V in C-PCM": 35.5}, "energy_without_thermal_terms_by_ωB97M-V_kJ_per_mol": -20.2, "centre": "Si6", "centre's_charge": 1.91, "centre's_neighbours": [{"atoms": "Si6–O5", "group": "OH(B), which leaves", "length_ang": 1.744, "bond_order": 0.53, "charge": -0.75, "hydrogen_bonds_accepted": 0}, {"atoms": "Si6–O7", "group": "OH", "length_ang": 1.633, "bond_order": 0.77, "charge": -0.92, "hydrogen_bonds_accepted": 0, "angle_from_the_leaving_atom": 95}, {"atoms": "Si6–O8", "group": "OH", "length_ang": 1.634, "bond_order": 0.76, "charge": -0.94, "hydrogen_bonds_accepted": 0, "angle_from_the_leaving_atom": 99}, {"atoms": "Si6–O9", "group": "OH", "length_ang": 1.644, "bond_order": 0.74, "charge": -0.91, "hydrogen_bonds_accepted": 0, "angle_from_the_leaving_atom": 97}, {"atoms": "Si6–F11", "group": "F", "length_ang": 2.252, "bond_order": 0.2, "charge": -0.61, "hydrogen_bonds_accepted": 2, "angle_from_the_leaving_atom": 179}], "other_changing_bonds": [{"atoms": "F10–H22", "length_ang": 1.021, "bond_order": 0.54}, {"atoms": "F11–H22", "length_ang": 1.313, "bond_order": 0.27}]}, "intermediate 2", "saddle 3", "the products' complex"], "barrier_at_25_C_kJ_per_mol": {"ωB97M-V": 63.7, "PBE0-D3(BJ)": 69.8, "r²SCAN-D4": 68.4, "LC-ωPBE-D3(BJ)": 63.6, "ωB97M-V in C-PCM": 59.7}}, "net_reaction": {"about": "That bond's reaction with the neutral reagent, between separate molecules in the continuum with no explicit water, each at 1 mol/L but for water, which is pure. Against eight measured equilibria, ωB97M-V's net reactions are 28 kJ/mol (109%) too favourable for the four in which HF replaces a borate's OH, and 6 (47%) off on average for the rest. Against the NBS tables (Wagman et al., J. Phys. Chem. Ref. Data 11, Suppl. 2, 1982), ωB97M-V in SMD hydrates a lone HF 14 kJ/mol (43%) too weakly, and a water 4 kJ/mol (16%) too strongly, which by itself makes the side with HF too high.", "smiles": "F + O[B-](O)(O)O[Si](O)(O)O >> O[B-](O)(O)O + O[Si](O)(O)F", "free_energy_at_25_C_kJ_per_mol": {"ωB97M-V": -22.9, "PBE0-D3(BJ)": -22.2, "r²SCAN-D4": -24.3, "LC-ωPBE-D3(BJ)": -22.4, "CCSD(T)": -24.1, "ωB97M-V in C-PCM": -12.1}, "energy_without_thermal_terms_by_ωB97M-V_kJ_per_mol": -8.0}, "other_saddles_or_held_points": {"about": "These are the structures' own B3LYP-D4 energies, with no thermal terms, above the reactants' complex. None is on the paths above.", "list": [{"between": ["the reactants' complex", "an adduct"], "is_a_saddle": true, "energy_kJ_per_mol": 60.2, "changing_bonds_ang": ["Si–F 2.27", "O–H 1.32", "F–H 1.06"]}, {"between": ["intermediate 2", "an adduct"], "is_a_saddle": true, "energy_kJ_per_mol": 79.6, "changing_bonds_ang": ["O–H 1.13", "F–H 1.05", "O–H 1.30", "O–H 1.02", "O–H 1.33"]}]}, "starts_in_the_search": 10297, "series": ["Si(OH)₃ bound to a glass's dopant through O, in which what changes is the group that leaves", "Si(OH)₃–OB(OH)₃⁻ with each etchant"], "structures_ang": {"the separate cluster": ["O 0.660 1.248 1.490", "B -0.306 0.171 1.247", "O -1.545 0.783 0.691", "O -0.539 -0.553 2.501", "O 0.184 -0.794 0.209", "Si 0.475 -0.448 -1.340", "O -0.612 0.690 -1.827", "O 0.408 -1.780 -2.300", "O 2.016 0.052 -1.638", "H 1.458 0.896 1.908", "H -1.823 1.538 1.226", "H -1.114 -1.315 2.348", "H -1.157 0.959 -1.045", "H -0.431 -2.262 -2.340", "H 2.328 0.815 -1.130"], "the reactants' complex": ["O -0.266 0.631 -2.840", "B -0.292 1.080 -1.475", "O -0.273 2.496 -1.238", "O -1.697 0.570 -0.869", "O 0.763 0.451 -0.698", "Si 1.652 -0.890 -0.968", "O 0.700 -2.135 -1.443", "O 2.815 -0.685 -2.109", "O 2.510 -1.223 0.379", "F -1.593 -1.789 1.849", "F -1.744 -1.993 -0.445", "O 1.011 -1.134 2.637", "O -1.916 1.040 1.707", "O 0.787 1.523 1.836", "H -0.917 1.088 -3.389", "H -0.934 2.962 -1.768", "H -1.814 0.847 0.098", "H -0.223 -2.159 -1.092", "H 2.520 -0.525 -3.017", "H 1.997 -1.266 1.229", "H -1.770 -0.426 -0.844", "H 0.112 -1.436 2.396", "H 0.956 -0.155 2.580", "H -0.994 1.340 1.887", "H -1.664 -1.908 0.795", "H -1.910 0.095 1.959", "H 1.286 2.346 1.951", "H 0.898 1.255 0.893"], "saddle 1": ["O 0.112 2.574 0.107", "B 0.230 1.325 -0.665", "O 0.283 1.582 -2.070", "O 1.655 0.723 -0.253", "O -0.781 0.429 -0.214", "Si -1.436 -1.024 -0.524", "O -2.737 -1.112 -1.556", "O -0.536 -2.401 -0.275", "O -2.318 -1.105 0.933", "F -0.622 2.601 2.387", "F -0.378 -1.006 -2.365", "O -0.872 -0.093 3.027", "O 1.634 -0.465 2.069", "O 2.207 -1.158 -2.013", "H 0.814 3.214 -0.084", "H 0.049 0.746 -2.517", "H 1.964 0.025 -0.910", "H -2.457 -1.125 -2.483", "H 0.023 -2.635 -1.030", "H -2.792 -1.934 1.089", "H 1.653 0.288 0.663", "H -1.432 -0.471 2.303", "H -0.890 0.873 2.872", "H 2.243 -0.061 2.706", "H -0.290 2.585 1.408", "H 0.727 -0.363 2.469", "H 1.252 -1.178 -2.286", "H 2.694 -0.836 -2.786"], "intermediate 1": ["O 0.128 2.595 0.122", "B 0.226 1.351 -0.664", "O 0.313 1.640 -2.066", "O 1.648 0.726 -0.249", "O -0.802 0.471 -0.239", "Si -1.395 -1.019 -0.600", "O -2.778 -1.170 -1.541", "O -0.520 -2.397 -0.197", "O -2.299 -1.063 0.885", "F -0.603 2.592 2.401", "F -0.447 -1.015 -2.211", "O -0.881 -0.120 2.978", "O 1.627 -0.487 2.057", "O 2.227 -1.149 -2.030", "H 0.846 3.220 -0.054", "H 0.074 0.834 -2.553", "H 1.964 0.042 -0.912", "H -2.584 -1.218 -2.488", "H 0.088 -2.694 -0.888", "H -2.773 -1.891 1.036", "H 1.642 0.276 0.661", "H -1.429 -0.479 2.228", "H -0.893 0.849 2.850", "H 2.228 -0.079 2.698", "H -0.272 2.588 1.420", "H 0.714 -0.387 2.447", "H 1.275 -1.205 -2.275", "H 2.678 -0.815 -2.820"], "saddle 2": ["O 1.041 1.999 -0.520", "B 0.420 0.771 -0.945", "O 1.009 0.240 -2.160", "O -1.104 1.238 -1.431", "O 0.236 -0.235 0.034", "Si 0.624 -0.359 1.686", "O 2.279 -0.540 1.398", "O -0.381 -1.712 1.763", "O 0.039 1.203 2.030", "F -1.080 -2.561 -0.702", "F 0.946 -0.551 3.417", "O -2.400 -0.854 -2.466", "O 3.148 -1.230 -1.142", "O -2.248 2.017 0.838", "H 0.810 2.167 0.408", "H 1.231 0.945 -2.783", "H -1.630 1.539 -0.632", "H 2.803 -0.674 2.201", "H -0.396 -2.172 2.614", "H 0.142 1.462 2.958", "H -0.698 -1.962 -0.054", "H -2.978 1.442 1.115", "H -2.124 -1.008 -3.383", "H -1.978 -1.570 -1.951", "H 2.917 -1.046 -0.203", "H 2.445 -0.739 -1.625", "H -1.605 0.472 -1.835", "H -1.466 1.720 1.371"], "intermediate 2": ["O -0.854 0.309 -2.300", "B -0.837 -0.417 -1.040", "O -0.254 -1.782 -1.222", "O -2.156 -0.495 -0.445", "O 0.040 0.303 -0.041", "Si 0.934 1.975 0.152", "O 0.360 2.473 -1.316", "O 2.331 1.032 0.231", "O 0.068 2.262 1.542", "F 1.819 3.410 0.364", "F -0.607 -3.282 0.565", "O 2.424 -1.298 -1.254", "O -2.112 0.528 2.077", "O 0.094 -1.204 2.202", "H -0.204 -0.042 -2.926", "H -0.457 -2.595 -0.272", "H -2.820 -0.860 -1.046", "H -0.153 1.785 -1.804", "H 3.140 1.548 0.359", "H -0.692 1.671 1.725", "H -0.740 -0.763 2.461", "H -0.186 -2.042 1.773", "H 2.432 -0.449 -0.748", "H 2.811 -1.083 -2.116", "H -2.959 0.799 2.460", "H -2.312 0.176 1.174", "H 0.158 -0.258 0.773", "H 0.731 -1.701 -1.328"], "saddle 3": ["O -2.442 0.662 -0.512", "B -1.703 -0.441 0.092", "O -1.109 -1.288 -1.062", "O -2.479 -1.403 0.836", "O -0.638 0.190 0.875", "Si 0.471 2.154 0.570", "O -0.370 2.243 -0.830", "O 1.771 1.127 0.629", "O -0.282 2.529 1.983", "F 1.309 3.567 0.427", "F 0.603 -2.868 -0.341", "O 0.369 0.186 -2.698", "O 2.334 -0.977 -1.148", "O 0.787 -1.847 2.064", "H -3.093 0.362 -1.161", "H -0.410 -2.004 -0.745", "H -2.793 -1.017 1.665", "H -1.225 1.729 -0.845", "H 2.626 1.578 0.714", "H -0.860 1.819 2.306", "H 0.784 -2.323 1.191", "H 1.712 -1.599 2.212", "H 1.182 -0.201 -2.287", "H 0.249 1.037 -2.229", "H 2.165 -0.286 -0.472", "H 1.770 -1.735 -0.861", "H -0.099 -0.474 1.366", "H -0.626 -0.720 -1.739"], "the products' complex": ["O 0.410 0.888 -2.990", "B 0.445 0.219 -1.702", "O -0.723 -0.602 -1.435", "O 1.620 -0.608 -1.474", "O 0.504 1.418 -0.693", "Si -0.908 -0.882 2.197", "O -1.496 0.611 2.396", "O -1.377 -1.651 0.854", "O 0.717 -0.893 2.366", "F -1.522 -1.736 3.422", "F -1.625 2.115 0.352", "O 2.060 -2.275 0.588", "O 2.070 1.302 1.414", "O -3.054 0.923 -1.502", "H 0.245 0.246 -3.695", "H -1.553 -0.110 -1.619", "H 2.425 -0.186 -1.805", "H -1.561 1.226 1.599", "H -1.082 -1.268 -0.035", "H 1.227 -1.506 1.751", "H 1.153 1.321 0.070", "H -0.393 1.724 -0.289", "H 1.892 -1.689 -0.200", "H 1.661 -3.128 0.363", "H 2.975 1.011 1.226", "H 1.651 0.545 1.889", "H -3.160 1.529 -2.250", "H -2.601 1.457 -0.798"], "saddle 4": ["O 1.720 -1.542 1.628", "B 0.582 -0.821 2.167", "O 1.066 -0.014 3.250", "O -0.578 -1.656 2.464", "O 0.010 0.175 1.064", "Si -0.927 -0.119 -0.377", "O -1.591 1.371 -0.436", "O -1.816 -1.383 0.156", "O 0.347 -0.431 -1.369", "F -0.792 -1.254 -3.955", "F -2.154 -0.489 -2.229", "O 1.709 2.131 0.830", "O -3.353 1.845 -2.539", "O 3.634 0.220 0.793", "H 1.465 -2.159 0.928", "H 0.337 0.427 3.707", "H -0.314 -2.495 2.866", "H -2.183 1.621 -1.180", "H -1.516 -1.669 1.059", "H 1.625 2.577 -0.027", "H 0.178 -0.682 -2.291", "H -1.455 -0.938 -3.244", "H 0.624 0.980 0.987", "H 2.505 1.543 0.746", "H -3.052 0.920 -2.684", "H -2.978 2.352 -3.275", "H 2.985 -0.482 1.059", "H 3.923 -0.027 -0.098"]}, "run_times": ["search by a learned potential (OrbMol-v2) plus a model of solvation (28 atoms): 603 s on 32 vCPUs (Intel Xeon).", "convergence of saddles, with the descents to their ends, by B3LYP-D4 in C-PCM water, in PySCF, 6 runs (28 atoms): 525 to 1,147 s each on 8 vCPUs (AMD EPYC, Intel Xeon).", "relaxation of the lowest candidates by B3LYP-D4 in C-PCM water, in PySCF, 6 runs (28 atoms): 43 to 629 s each on 8 vCPUs (AMD EPYC, Intel Xeon).", "vibrations by B3LYP-D4 in C-PCM water, in PySCF, 8 runs (28 atoms): 512 to 718 s each on 32 vCPUs (AMD EPYC, Intel Xeon).", "def2-TZVPD single points in PySCF, in four functionals in SMD water, and in ωB97M-V also in C-PCM and a vacuum, 10 runs (28 atoms): 669 to 800 s each on 8 vCPUs (AMD EPYC, Intel Xeon).", "search by a learned potential (OrbMol-v2) plus a model of solvation, 2 runs (13 to 15 atoms): 159 to 170 s each on 16 vCPUs (AMD EPYC).", "relaxation of the lowest candidates by B3LYP-D4 in C-PCM water, in PySCF, 5 runs (2 to 15 atoms): 12 to 198 s each on 4 vCPUs (AMD EPYC, Intel Xeon).", "vibrations by B3LYP-D4 in C-PCM water, in PySCF (15 atoms): 179 s on 16 vCPUs (AMD EPYC).", "vibrations by B3LYP-D4 in C-PCM water, in PySCF, 4 runs (2 to 13 atoms): 7 to 175 s each on 4 vCPUs (AMD EPYC).", "search by a learned potential (OrbMol-v2) plus a model of solvation, 3 runs (2 to 9 atoms): 11 to 204 s each on 4 vCPUs (AMD EPYC).", "def2-TZVPD single points in PySCF, in four functionals in SMD water, and in ωB97M-V also in C-PCM and a vacuum, 5 runs (2 to 15 atoms): 11 to 300 s each on 4 vCPUs (AMD EPYC)."]}